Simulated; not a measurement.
{"formula": "MnRuAl12", "space_group": "Amm2", "property": "magnetic moments under pressure", "method": {"name": "r²SCAN, from cells of slightly less and more volume with the shape and atoms relaxed, at 0 K", "program": "dft", "known_error": "In our tests of r²SCAN on three strongly magnetic metals, the net moment's fall with pressure was within 12% of the measured one in two of them, but three times too small in YFe₂, and in 29 crystals whose d ln m/d ln V was 1 or more, another meta-GGA found no magnetic order in half, and typically differed by a factor of two in the rest."}, "notes": ["The remaining notes are on the crystal's structure and ground state.", "r²SCAN can give a metal moments that are too large, or that the real one lacks, and can choose the wrong order."], "values": {"log_moment_slope_with_log_volume": 12.4, "hydrostatic_bulk_modulus_GPa": 107}, "structure": {"cell": {"a": 8.844, "b": 7.482, "c": 6.467}, "sites": [["Mn", "2a", 0, 0, 0], ["Ru", "2b", 0.5, 0, 0.0763], ["Al", "4c", 0.1485, 0, 0.6827], ["Al", "4c", 0.3468, 0, 0.398], ["Al", "4d", 0, 0.1822, 0.3271], ["Al", "4e", 0.5, 0.1816, 0.7414], ["Al", "8f", 0.2461, 0.1771, 0.0366]], "relaxed_in": "r²SCAN", "starting_structure": "a guess, made by putting other elements into another crystal's structure, and relaxing or resizing it with learned potentials"}, "ground_state": {"method": "r²SCAN", "program": "dft", "energy_above_hull_meV_per_atom": 7, "magnetic_order": "antiferromagnetic"}, "notes_on_the_results": {"notes": ["With 2% less and more volume (steps of 0.02 in ln V), and the shape and atoms relaxed, in the same magnetic order, the pressure changes by +2.24 and −2.03 GPa, which is a bulk modulus of 107 GPa. Each 1% of volume changes a by 0.40%, b by 0.28% and c by 0.32%.", "The integral of the spin density's size, which is 0.12 μB per atom, changes by −26.53% when squeezed and by +23.18% when stretched, so d ln m/d ln V is 12.43."]}, "run_times": {"this_property": ["r²SCAN relaxation in a fixed cell, 8 runs (28 atoms, 224 k-points, spin-polarised): from 74 s (2 steps) to 2.1 min (4 steps) on 16 vCPUs (AMD EPYC), summing to 13 min."]}}